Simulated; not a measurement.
{"formula": "C6H14N8O10S", "space_group": "C2/c", "property": "relaxed structure and formation energy", "method": {"name": "r²SCAN+rVV10", "program": "dft", "known_error": "On molecular and organic crystals with hydrogen in our tests, none with a Hubbard U, it put 14 formation energies 0.1 eV per atom below their measured enthalpies, and made volumes 5% too small, on average. Its competing phases and elements may have used any of our builds. Put on one zero, their energies agreed within 0.13 meV per atom in nine of ten, but about one magnetic run in fifty ended in another state."}, "notes": ["The hull is built from a list of measured and predicted phases of these elements, in the same method. Most of those were relaxed by a learned potential and then loosely by DFT, which in a few left the potential's cell as it was.", "The formation energy leaves out zero-point energy, which matters with so much hydrogen, and in our tests those of compounds rich in N–H bonds lay 0.06 to 0.19 eV per atom below their measured enthalpies.", "The cohesive energy is relative to free atoms, and not to free molecules.", "An organic compound can lie far above the hull and still keep, since its bonds change only over high barriers.", "The groups are judged by their atoms' distances, and leave out bonds to metals.", "A label such as C1 counts that element's sites, in the structure's order.", "The formation energy is relative to graphite, H₂ molecules, O₂ molecules, N₂ molecules and orthorhombic S₈.", "Our list of phases has no other structure of this formula, so none was compared.", "In a crystal of molecules, the gap in r²SCAN+rVV10 was typically 35 to 45% narrower than by G₀W₀ in our tests."], "structure": {"cell": {"a": 18.433, "b": 5.848, "c": 13.315, "beta": 109.28}, "sites": [["C", "8f", 0.096, 0.0425, 0.0318], ["C", "8f", 0.1461, 0.2342, 0.4681], ["C", "8f", 0.171, 0.3678, 0.3913], ["H", "8f", 0.0439, 0.3409, 0.9768], ["H", "8f", 0.0539, 0.2843, 0.1102], ["H", "8f", 0.0955, 0.0599, 0.8702], ["H", "8f", 0.1131, 0.1415, 0.6767], ["H", "8f", 0.2236, 0.3433, 0.8805], ["H", "8f", 0.219, 0.4524, 0.1325], ["H", "8f", 0.2206, 0.2955, 0.2259], ["O", "8f", 0.0122, 0.4929, 0.8461], ["O", "8f", 0.0685, 0.203, 0.7654], ["O", "8f", 0.1586, 0.2958, 0.301], ["O", "8f", 0.2063, 0.4448, 0.9329], ["O", "8f", 0.2493, 0.3308, 0.1778], ["N", "8f", 0.0594, 0.2314, 0.0403], ["N", "8f", 0.1107, 0.0277, 0.444], ["N", "8f", 0.1244, 0.12, 0.6059], ["N", "8f", 0.1551, 0.2951, 0.5658], ["S", "4e", 0, 0.6469, 0.25]], "relaxed_in": "r²SCAN+rVV10", "before_relaxation": {"source": "a measured one from the Crystallography Open Database", "space_group": "C2/c", "cell": {"a": 19.435, "b": 5.847, "c": 13.334, "beta": 109.98}, "sites": [["C", "8f", 0.0934, 0.0381, 0.0341], ["C", "8f", 0.1442, 0.2304, 0.4713], ["C", "8f", 0.1707, 0.3566, 0.3944], ["H", "8f", 0.0429, 0.3201, 0.9907], ["H", "8f", 0.049, 0.2519, 0.101], ["H", "8f", 0.0995, 0.0502, 0.8884], ["H", "8f", 0.1173, 0.125, 0.6704], ["H", "8f", 0.2183, 0.388, 0.8923], ["H", "8f", 0.2214, 0.414, 0.1376], ["H", "8f", 0.2249, 0.276, 0.2228], ["O", "8f", 0.0124, 0.4945, 0.8462], ["O", "8f", 0.065, 0.2054, 0.7656], ["O", "8f", 0.1605, 0.2807, 0.3057], ["O", "8f", 0.2056, 0.4561, 0.9368], ["O", "8f", 0.2458, 0.3086, 0.1746], ["N", "8f", 0.0576, 0.2252, 0.043], ["N", "8f", 0.1094, 0.0245, 0.4472], ["N", "8f", 0.12, 0.1265, 0.6073], ["N", "8f", 0.152, 0.2981, 0.5678], ["S", "4e", 0, 0.6444, 0.25]]}}, "values": {"formation_energy_eV_per_atom": -0.68, "energy_above_hull_meV_per_atom": 111, "cohesive_energy_eV_per_atom": 4.5, "band_gap_eV": 3.41, "gap_is_direct": false, "least_direct_gap_eV": 3.54, "density_g_per_cm3": 1.91, "volume_Å3_per_atom": 8.68, "magnetic_order": "none", "covalent_groups_of_non_metals_per_formula_unit": {"C3H5N4O2": 2, "H2O": 2, "SO4": 1}, "dimensions_of_bonding": 0, "is_polar": false, "nearest_neighbours_Å": {"H–O": 0.98, "H–N": 1.02, "C–O": 1.22, "C–N": 1.3, "O–S": 1.47}, "neighbours": {"C1": "3 N (1 at 1.32, 1 at 1.34 and 1 at 1.35 Å)", "C2": "2 N at 1.30 and 1.36 Å and 1 C at 1.48 Å", "C3": "2 O at 1.22 and 1.30 Å (128° apart) and 1 C at 1.48 Å", "H1 and H2": "1 N at 1.02 Å, facing 1 O at 1.87 to 2.00 Å (N–H···O 136 to 170°)", "H3 and H4": "1 N at 1.04 to 1.06 Å, facing 1 O at 1.56 to 1.69 Å (N–H···O 162 to 175°)", "H5": "1 O at 1.04 Å, facing 1 O at 1.46 Å (O–H···O 169°)", "H6": "1 O at 0.98 Å, facing 1 N at 1.92 Å (O–H···N 170°)", "H7": "1 O at 0.98 Å, facing 1 O at 1.75 Å (O–H···O 166°)", "O1 and O2": "1 S at 1.47 to 1.50 Å", "O3": "1 C at 1.22 Å", "O4": "1 H at 1.04 Å and 1 C at 1.30 Å", "O5": "2 H at 0.98 Å (104° apart)", "N1": "2 H at 1.02 Å (119° apart) and 1 C at 1.32 Å", "N2": "1 H at 1.06 Å and 2 C at 1.35 and 1.36 Å (C–N–C 106°)", "N3": "1 H at 1.04 Å, 1 C at 1.34 Å and 1 N at 1.36 Å (C–N–N 111°)", "N4": "1 C at 1.30 Å and 1 N at 1.36 Å (C–N–N 105°)", "S": "4 O (2 at 1.47 and 2 at 1.50 Å)"}, "lowest_mixture_of_other_formulas": [{"formula": "C3H3O3N3", "space_group": "C2/c", "share_of_atoms": 0.615, "formation_energy_eV_per_atom": -0.711, "structure_is_from": "the Materials Project"}, {"formula": "(NH4)2SO4", "space_group": "Pna2_1", "share_of_atoms": 0.385, "formation_energy_eV_per_atom": -0.92, "structure_is_from": "the Materials Project"}], "energy_above_that_mixture_meV_per_atom": 111}, "measured": ["Measured at 150 K: a = 19.435 Å, b = 5.847 Å, c = 13.334 Å and β = 109.98° (Ouakkaf et al., Acta Crystallographica E, 2011; COD 2229915). The relaxed volume is 4.9% smaller. In the measured cell, the relaxed fractional coordinates put every atom but H within 0.15 Å of its measured place, and every H within 0.34 Å. A measured place of H is often rough, above all where it was found with X-rays, which hardly see H and put it too near the atom that it is bonded to.", "Measured: volume 9.13 Å³/atom (150 K, diffraction)."], "notes_on_the_results": {"notes": ["DFT reaches this structure both by itself and after a learned potential has taken the relaxation's first steps. No distortion of lower symmetry was looked for, except any that an order of spins or orbitals brings, so the crystal may be unstable against one.", "The strongest bonds, judged by their lengths, form separate C₃H₅O₂N₄, SO₄ and H₂O groups, and the shortest contact between those is H–O at 1.46 Å. Between atoms other than H it is O–O at 2.50 Å.", "The relaxed crystal is itself among the listed phases, and the Materials Project or the COD lists a sample in its space group.", "No moments survive from a start with parallel spins.", "The band gap is indirect, from the zone-boundary point k = (1, 0, 0) to a point near k = (0, 0.5, 0). The least direct gap lies at the zone-boundary point k = (1, 0, 0). Here k is in the reciprocal axes of the conventional cell."]}, "run_times": {"relaxation_and_ground_state": ["The learned potential PET-MAD, first guess at the structure, which DFT may not use (78 atoms): 52 s on 4 vCPUs (AMD EPYC).", "r²SCAN+rVV10 single point, 2 runs (78 atoms, 16 k-points, spin-polarised): 17 to 24 s each on 16 vCPUs (Intel Xeon).", "r²SCAN+rVV10 relaxation, 4 runs (78 atoms): from 29 s (15 k-points, 7 steps) to 47 s (16 k-points, 13 steps) on 16 vCPUs (Intel Xeon), summing to 2.4 min.", "r²SCAN+rVV10 single point with band energies, 3 runs (78 atoms, 16 k-points): from 24 s (bands at 58 k-points) to 58 s (bands at 31 k-points) on 16 vCPUs, summing to 1.8 min.", "Together these used 83 vCPU-minutes."]}}